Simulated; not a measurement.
{"material": "amorphous Si₇₃La₂₇ oxide", "family": "silicate glasses and oxynitrides", "design": {"base": "Si", "second": "La", "second_percent": 27, "third": null, "third_percent": 0, "fourth": null, "fourth_percent": 0, "nitrogen": 0}, "nominal_atomic_percent": {"La": 9.42, "O": 65.1, "Si": 25.48}, "method": "One cell of this glass, which learned potentials quenched from the melt and DFT then relaxed. One cell's values scatter about the glass's. Springs kept the hot anions from pairing. So fast a quench leaves more disorder than a real glass has, and the composition may really crystallise or unmix. VASP then calculated the cells in r²SCAN+rVV10 at one k-point, without spin. A cell counts as relaxed if no force is over 0.15 eV/Å. A learned potential proposes how the ions follow a strain or a field, and directions in which it slides are pinned. That can leave one cell's modulus a fifth too high. The moduli are Voigt's averages, an upper bound. Neighbours are counted within 1.32 times the cation's usual distance to its three nearest anions, and their means are over the cations. The mean bond length averages each kind of bond's median. The formation energy is from the elements' crystals and molecules, whose runs had their own cutoff and k-meshes, with no correction. The electrons' responses are plain r²SCAN's. The spectrum is of independent electrons on a finer mesh, with the empty bands raised by HSE06's shift. Tauc's line is fitted where α is 30,000 to 200,000 per cm, and no gap is given where it ends well below the cells' lowest transitions. The index is at 633 nm, from ε∞ in a finite field, with that spectrum's dispersion.", "check_against_measurements": {"summary": "Against measurements on dense films and bulk glasses of oxides and oxynitrides, this method's mean error, and its root-mean-square error in a change, were: density 1% low and 5% (45 cases); Young's modulus 18% low and 21% (29 cases); index 1% high and 3% (34 cases); dielectric constant κ 3% low and 37% (76 cases); Tauc gap 13% low and 23% (31 cases, and 1 with no value). Over amorphous materials of all sorts, they were 1% high and 2% for 50 bond lengths, and 1% high and 13% for 53 coordination numbers. No formation energy or thermal conductivity was compared.", "properties": {"density": {"bar": "met", "least_change_taken_as_resolved": "12%"}, "Young's modulus": {"bar": "missed, with an error in a change of 21% (23% among films), against a bar of 11% and 64% for predicting no change", "least_change_taken_as_resolved": "26%"}, "refractive index": {"bar": "missed, with an error in a change of 4.1% among films, against a bar of 3.5% and 19% for predicting no change", "least_change_taken_as_resolved": "7%"}, "dielectric constant κ": {"bar": "missed, with an error in a change of 37% (45% among films), against a bar of 15% and 90% for predicting no change", "least_change_taken_as_resolved": "57%"}, "Tauc gap": {"bar": "missed, with an error in a change of 23%, against a bar of 9% and 39% for predicting no change", "least_change_taken_as_resolved": "26%"}, "mean bond length": {"bar": "missed, with an error in a change of 2.7% among films, against a bar of 2% and 22% for predicting no change", "least_change_taken_as_resolved": "4%"}, "mean coordination number": {"bar": "missed, with an error in a change of 13% (15% among films), against a bar of 10% and 69% for predicting no change", "least_change_taken_as_resolved": "17%"}}}, "atoms_in_the_cell": {"La": 8, "O": 64, "Si": 26}, "density_g_per_cm3": 3.436, "youngs_modulus_gpa": 70.095, "mean_coordination": 4.559, "mean_bond_length_angstrom": 1.902, "formation_energy_ev_per_atom": -3.172, "static_dielectric_constant": 7.527, "refractive_index": 1.64, "tauc_gap_ev": 6.605, "bulk_modulus_gpa": 50.336, "shear_modulus_gpa": 27.642, "electronic_dielectric_constant": 2.654, "hse06_gap_between_levels_at_gamma_ev": 6.071, "failures": [], "structure_from_the_learned_potential": {"cubic_cell_side_angstrom": 11.116, "positions_angstrom": {"La": [[2.244, 0.801, 3.323], [11.095, 9.566, 10.932], [7.142, 9.924, 0.992], [3.174, 7.327, 4.254], [7.899, 2.689, 6.614], [1.092, 5.505, 1.596], [2.769, 5.626, 7.894], [4.42, 1.324, 0.137]], "O": [[1.943, 1.706, 5.415], [0.886, 6.966, 3.729], [6.774, 6.57, 6.408], [1.551, 6.652, 6.189], [6.232, 3.553, 11.105], [3.153, 5.481, 2.908], [2.847, 1.076, 7.812], [8.916, 8.281, 7.793], [2.537, 9.873, 9.006], [8.533, 3.014, 10.314], [9.082, 3.18, 4.37], [6.978, 1.727, 4.085], [5.238, 8.551, 5.358], [10.82, 7.231, 0.573], [5.941, 10.04, 7.294], [4.369, 3.498, 4.222], [4.332, 8.062, 9.988], [0.953, 10.586, 6.989], [8.288, 5.524, 3.889], [10.381, 7.904, 5.652], [3.614, 3.394, 6.757], [10.78, 1.954, 1.13], [4.609, 1.139, 2.72], [10.524, 5.286, 5.213], [5.014, 5.564, 8.228], [7.648, 4.771, 8.347], [0.356, 1.895, 9.747], [0.445, 10.797, 2.218], [3.383, 9.887, 6.487], [9.07, 5.565, 10.5], [10.422, 4.652, 2.574], [6.395, 5.261, 2.012], [4.083, 5.681, 5.697], [8.474, 6.913, 1.702], [7.322, 9.865, 9.381], [6.923, 7.197, 8.939], [2.326, 9.051, 0.279], [10.039, 3.902, 8.492], [6.927, 1.098, 0.365], [5.19, 0.382, 9.37], [10.395, 10.396, 8.98], [7.345, 1.051, 7.925], [7.899, 8.684, 5.363], [1.301, 3.226, 7.632], [4.048, 7.69, 1.51], [6.501, 7.225, 3.681], [8.869, 8.191, 10.457], [9.332, 0.949, 3.096], [1.284, 3.871, 0.008], [1.904, 7.305, 9.357], [2.967, 9.536, 2.957], [2.134, 1.293, 0.49], [6.593, 10.453, 3.09], [5.088, 0.179, 5.103], [10.369, 1.52, 7.432], [4.329, 3.63, 1.571], [4.741, 5.719, 11.111], [4.611, 10.208, 0.852], [9.578, 10.374, 6.395], [8.024, 2.926, 1.881], [6.129, 3.846, 6.122], [2.087, 3.1, 2.805], [6.436, 7.798, 0.467], [9.413, 10.752, 0.83]], "Si": [[3.503, 9.246, 1.485], [9.287, 6.893, 0.294], [4.631, 4.162, 5.677], [6.643, 7.688, 5.242], [0.931, 2.313, 0.135], [5.789, 0.579, 3.657], [2.421, 2.287, 6.789], [0.269, 6.705, 5.198], [4.976, 7.323, 0.18], [8.327, 2.181, 3.286], [2.79, 8.516, 9.868], [10.288, 0.565, 1.838], [8.799, 4.367, 9.465], [2.442, 10.637, 7.586], [7.42, 6.249, 2.752], [6.427, 11.001, 8.532], [6.507, 5.985, 7.934], [9.678, 4.691, 3.955], [7.966, 8.404, 9.088], [7.501, 2.569, 0.372], [11.09, 2.641, 8.396], [4.948, 10.009, 6.057], [10.584, 10.981, 7.523], [5.431, 4.603, 0.915], [3.449, 3.894, 2.953], [9.217, 8.796, 6.285]]}}, "structure_relaxed_by_dft": {"cubic_cell_side_angstrom": 11.146, "positions_angstrom": {"La": [[2.23, 0.84, 3.296], [11.12, 9.522, 10.96], [7.168, 9.94, 1.004], [3.179, 7.378, 4.22], [7.867, 2.648, 6.629], [1.072, 5.478, 1.643], [2.78, 5.695, 7.863], [4.468, 1.349, 0.184]], "O": [[1.938, 1.737, 5.392], [0.874, 6.994, 3.717], [6.786, 6.584, 6.438], [1.562, 6.71, 6.169], [6.283, 3.578, 0.008], [3.188, 5.529, 2.884], [2.887, 1.118, 7.773], [8.932, 8.273, 7.83], [2.639, 9.941, 8.987], [8.554, 2.993, 10.328], [9.097, 3.18, 4.411], [7.002, 1.736, 4.076], [5.239, 8.569, 5.378], [10.834, 7.194, 0.571], [5.861, 10.015, 7.382], [4.402, 3.554, 4.219], [4.365, 8.091, 10.013], [0.949, 10.644, 7.047], [8.319, 5.536, 3.925], [10.386, 7.909, 5.665], [3.587, 3.462, 6.736], [10.793, 1.907, 1.087], [4.622, 1.141, 2.763], [10.573, 5.299, 5.227], [5.019, 5.556, 8.253], [7.659, 4.763, 8.362], [0.4, 1.893, 9.746], [0.456, 10.82, 2.222], [3.36, 9.95, 6.432], [9.045, 5.549, 10.54], [10.428, 4.616, 2.602], [6.41, 5.263, 2.058], [4.115, 5.744, 5.687], [8.494, 6.9, 1.719], [7.326, 9.857, 9.417], [6.93, 7.187, 8.978], [2.35, 9.121, 0.24], [10.063, 3.905, 8.528], [6.968, 1.114, 0.435], [5.255, 0.44, 9.434], [10.415, 10.406, 9.034], [7.376, 0.963, 7.89], [7.899, 8.712, 5.41], [1.273, 3.231, 7.614], [4.044, 7.732, 1.492], [6.527, 7.239, 3.711], [8.876, 8.177, 10.497], [9.362, 0.96, 3.086], [1.223, 3.881, 0.022], [1.929, 7.392, 9.333], [2.969, 9.581, 2.941], [2.164, 1.34, 0.518], [6.617, 10.473, 3.096], [5.183, 0.177, 5.156], [10.363, 1.511, 7.476], [4.353, 3.643, 1.574], [4.778, 5.738, 0.008], [4.636, 10.253, 0.857], [9.613, 10.374, 6.439], [8.082, 2.972, 1.895], [6.13, 3.869, 6.155], [2.097, 3.16, 2.81], [6.458, 7.808, 0.489], [9.445, 10.708, 0.855]], "Si": [[3.512, 9.295, 1.467], [9.289, 6.875, 0.3], [4.644, 4.212, 5.683], [6.65, 7.706, 5.274], [0.925, 2.307, 0.122], [5.822, 0.574, 3.678], [2.414, 2.33, 6.766], [0.264, 6.734, 5.196], [4.997, 7.345, 0.18], [8.36, 2.197, 3.293], [2.837, 8.586, 9.859], [10.311, 0.532, 1.832], [8.806, 4.358, 9.486], [2.463, 10.707, 7.575], [7.443, 6.255, 2.785], [6.435, 10.996, 8.567], [6.516, 5.98, 7.957], [9.702, 4.686, 3.993], [7.976, 8.395, 9.124], [7.548, 2.586, 0.395], [11.11, 2.643, 8.408], [4.951, 10.028, 6.08], [10.596, 11.002, 7.577], [5.467, 4.622, 0.935], [3.474, 3.936, 2.954], [9.231, 8.802, 6.321]]}}, "run_times": ["melt and quench on the learned potential PET-MAD-S 1.6 (with VASP's single points, to correct its pressure), 6 runs (98 to 103 atoms): 3,551 to 8,904 s each on 4 vCPUs (AMD EPYC, Intel Xeon).", "r²SCAN+rVV10 relaxation in VASP, 6 runs (98 to 103 atoms): 440 to 2,833 s each on 16 vCPUs (AMD EPYC, Intel Xeon).", "r²SCAN response to a field in VASP, 4 runs (98 to 103 atoms): 1,126 to 2,408 s each on 16 vCPUs (AMD EPYC, Intel Xeon).", "r²SCAN+rVV10 force constants in VASP, 4 runs (98 to 103 atoms): 699 to 1,013 s each on 16 vCPUs (AMD EPYC, Intel Xeon).", "r²SCAN+rVV10 elastic constants in VASP, 6 runs (98 to 103 atoms): 720 to 1,798 s each on 16 vCPUs (AMD EPYC, Intel Xeon).", "HSE06 levels in VASP, 4 runs (98 to 103 atoms): 127 to 337 s each on 16 vCPUs (AMD EPYC, Intel Xeon).", "r²SCAN optical spectrum in VASP, 4 runs (98 to 103 atoms): 666 to 1,087 s each on 16 vCPUs (AMD EPYC, Intel Xeon).", "r²SCAN response to a field in VASP (again, by damped steps, as the Born charges had missed their sum rule), 2 runs (98 to 103 atoms): 1,337 to 2,322 s each on 16 vCPUs (AMD EPYC, Intel Xeon)."]}